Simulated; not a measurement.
{"formula": "Ni3Rh2", "space_group": "R-3m", "property": "plasma frequency and Fermi velocity", "method": {"name": "r²SCAN", "program": "The DFT code and BoltzTraP2 26.3.1", "known_error": "In our tests on 28 metals, its plasma frequencies missed the measured ones by 13% in the median and were mostly too high, most of all in the magnets Fe and FeSn, at 1.7 and 2.6 times the measured."}, "notes": ["BoltzTraP2 interpolated the bands from 420 irreducible k-points. The sums over the Fermi surface are at 300 K, without spin–orbit coupling. The plasma frequency is Drude's, unscreened. All electrons are taken to have one mean free path λ, which isn't calculated. Correlations that make electrons heavier are left out.", "These are the figures of the magnetic order that is given, and can change much with that order.", "The remaining notes are on the crystal's structure and ground state.", "r²SCAN can give a metal moments that are too large, or that the real one lacks, and can choose the wrong order."], "structure": {"cell": {"a": 2.603, "c": 31.073}, "sites": [["Ni", "3a", 0, 0, 0], ["Ni", "6c", 0, 0, 0.198], ["Rh", "6c", 0, 0, 0.401]], "relaxed_in": "r²SCAN", "starting_structure": "a calculated one from the Alexandria database"}, "values": {"plasma_frequency_eV": 6.73, "rms_fermi_velocity_1e5_m_per_s": 4.7, "resistivity_times_mean_free_path_1e-16_ohm_m2": 5.94, "lowest_plasma_frequency_eV": 5.5, "highest_plasma_frequency_eV": 7.26, "resistivity_times_mean_free_path_along_best_axis_1e-16_ohm_m2": 5.1, "resistivity_times_mean_free_path_along_worst_axis_1e-16_ohm_m2": 8.82, "spin_polarisation_of_current_percent": 18}, "ground_state": {"method": "r²SCAN", "program": "dft", "energy_above_hull_meV_per_atom": 43, "magnetic_order": "ferromagnetic"}, "notes_on_the_results": {"notes": ["The plasma frequency is 7.26 eV in the ab plane and 5.50 along c, with a root mean square of 6.73.", "The resistivity times λ is 5.10 × 10⁻¹⁶ Ω m² in the ab plane and 8.82 along c, with a harmonic mean of 5.94.", "The mean plasma frequency is 5.16 eV for the majority spin and 4.32 eV for the minority spin, which add in squares. In these sums the two spins have 0.19 and 0.76 states per eV and atom, with root-mean-square velocities of 8.08 and 3.37 × 10⁵ m/s. With one relaxation time, the current's spin polarisation is 18%, in favour of the majority spin.", "The remaining notes are on the crystal's structure and ground state.", "Another structure of this formula, one from Alexandria in space group Immm, lies 25 meV per atom below the crystal."]}, "run_times": {"this_property": ["r²SCAN single point with band energies (5 atoms, 1,600 k-points, bands at 160 k-points, spin-polarised): 17 s on 4 vCPUs (AMD EPYC).", "r²SCAN single point with band energies, 2 runs (5 atoms, 1,600 k-points, spin-polarised): 10 s (bands at 420 k-points) and 25 s (bands at 320 k-points) on 16 vCPUs.", "BoltzTraP2, band interpolation and Boltzmann transport, 2 runs (5 atoms, 21 bands): 35 s (420 irreducible k-points) and 39 s (160 irreducible k-points) on 4 vCPUs (AMD EPYC).", "Together these used 15 vCPU-minutes."]}}